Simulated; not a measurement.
{"formula": "As2S5", "space_group": "Fdd2", "property": "Seebeck coefficient against doping and temperature", "of": {"carriers": "holes"}, "method": {"name": "Boltzmann equation at a constant relaxation time, on r²SCAN's bands with spin–orbit coupling and without rVV10", "program": "The DFT code and BoltzTraP2 26.3.1", "known_error": "In our only tests with gaps over 1 eV in r²SCAN, on three oxides and TiCoSb, whose gaps reach 2.2 eV, it fell short of all 14 measured coefficients, typically by a third. Our checks add no k-points between the lines that a note describes, so a value can occasionally be off by several times what they show, above all where many bands cross near an edge, as in a supercell."}, "notes": ["Each mass is that of one parabolic band with as many holes and the same conductivity or Seebeck coefficient.", "The values without an axis are for grains of all orientations side by side.", "While one sign of carrier conducts, the coefficient depends on how the relaxation time changes with energy, and not on its length. The second set of values has scattering in proportion to the density of states, which in doped crystals missed measurements by more, nearly always falling short, and sometimes had the wrong sign.", "The highest power factor is sought among the dopings of 10¹⁷ to 10²¹ per cm³ that give the coefficient the carriers' own sign, and leave the Fermi level within 0.5 eV of the gap.", "Doping only moves the Fermi level in the static crystal's bands, which is crude at 10²¹ per cm³. Phonon drag and polarons are left out, and whether the crystal can be so doped or so heated isn't calculated.", "The remaining notes are on the crystal's structure and ground state.", "The gap in r²SCAN+rVV10 is typically 20 to 30% too narrow, by our tests."], "structure": {"cell": {"a": 10.82, "b": 22.8, "c": 6.249}, "sites": [["As", "16b", 0.0808, 0.0623, 0], ["S", "8a", 0, 0, 0.2463], ["S", "16b", 0.0248, 0.1501, 0.1467], ["S", "16b", 0.0815, 0.4423, 0.2496]], "relaxed_in": "r²SCAN+rVV10", "starting_structure": "a calculated one from the Open Quantum Materials Database"}, "values": {"net_doping_per_cm3": [1e+18, 1e+19, 1e+20, 1e+21], "seebeck_coefficient_microvolt_per_K": {"300 K": [624, 426, 232, 83], "600 K": [714, 516, 320, 137], "900 K": [756, 558, 360, 166]}, "seebeck_coefficient_with_scattering_by_density_of_states_microvolt_per_K": {"300 K": [575, 377, 181, 22], "600 K": [659, 461, 264, 87], "900 K": [712, 514, 317, 130]}, "seebeck_coefficient_by_axis_microvolt_per_K": {"a": {"300 K": [608, 410, 214, 52], "600 K": [686, 488, 291, 106], "900 K": [731, 532, 334, 142]}, "b": {"300 K": [672, 475, 291, 124], "600 K": [757, 559, 361, 162], "900 K": [782, 584, 386, 184]}, "c": {"300 K": [633, 435, 242, 95], "600 K": [729, 531, 334, 151], "900 K": [768, 570, 372, 176]}}, "conductivity_over_relaxation_time_1e18_per_ohm_m_s": {"300 K": [0.019, 0.19, 1.8, 13], "600 K": [0.013, 0.13, 1.3, 10], "900 K": [0.0095, 0.095, 0.93, 8.0]}, "conductivity_over_relaxation_time_by_axis_1e18_per_ohm_m_s": {"a": {"300 K": [0.029, 0.29, 2.7, 15], "600 K": [0.016, 0.16, 1.5, 11], "900 K": [0.01, 0.1, 1.0, 7.8]}, "b": {"300 K": [0.0045, 0.045, 0.45, 5.4], "600 K": [0.0046, 0.046, 0.46, 4.5], "900 K": [0.0039, 0.039, 0.39, 3.7]}, "c": {"300 K": [0.025, 0.24, 2.4, 18], "600 K": [0.018, 0.18, 1.8, 15], "900 K": [0.014, 0.14, 1.4, 12]}}, "fermi_level_below_the_valence_band_top_eV": {"300 K": [-0.13, -0.07, -0.01, 0.09], "600 K": [-0.32, -0.2, -0.08, 0.06], "900 K": [-0.54, -0.36, -0.18, 0.02]}, "conductivity_mass_in_electron_masses": {"300 K": [1.5, 1.5, 1.5, 2.2], "600 K": [2.2, 2.2, 2.3, 2.8], "900 K": [3.0, 3.0, 3.0, 3.5]}, "seebeck_mass_in_electron_masses": {"300 K": [2.7, 2.7, 2.7, 2.9], "600 K": [2.8, 2.8, 2.8, 2.7], "900 K": [2.6, 2.6, 2.5, 2.4]}, "highest_power_factor_over_relaxation_time_1e10_W_per_m_K2_s": {"300 K": 11, "600 K": 20, "900 K": 22}, "doping_at_that_power_factor_per_cm3": {"300 K": 3e+20, "600 K": 6e+20, "900 K": 8e+20}, "seebeck_coefficient_at_that_power_factor_microvolt_per_K": {"300 K": 162, "600 K": 177, "900 K": 189}, "gap_of_these_bands_eV": 2.31}, "ground_state": {"method": "r²SCAN+rVV10", "program": "dft", "energy_above_hull_meV_per_atom": 65, "magnetic_order": "none"}, "notes_on_the_results": {"notes": ["The bands have a gap of 2.31 eV, against a gap of 2.32 eV without spin–orbit coupling.", "Within 0.3 eV of their top, the valence bands have maxima at the zone-boundary point k = (0.5, 0.5, 0.5) (2 valleys, in one spin–orbit branch), at the zone-boundary point k = (0.5, 0.5, 0.5) (4 valleys, in one spin–orbit branch), at a point near k = (0.01, 0.01, 0.57) (2 valleys, 0.05 eV lower), at Γ (one valley, 0.09 eV lower) and further off at other points. Here k is in the reciprocal axes of the conventional cell. Valleys with a barrier of under 15 meV between them count as one. Where the coupling parts the spins, a valley that is named for a point may lie beside it. Where two bands cross, the interpolation can make the crossing look like a valley.", "The sums count the calculated bands' states within 1.2 eV of the band edges, with BoltzTraP2's limit on the Fermi function's argument (fd._FD_XMAX) set to 60. For the second set, our script finds the mean squared velocity at each energy in bins of 0.005 meV, on up to eight randomly shifted k-meshes.", "BoltzTraP2 interpolated the bands from 977 k-points that symmetry leaves distinct, and misses further points near the edges by about 2 meV. The crystal's lattice planes lie up to 11.4 Å apart, so each k-point near a band edge was put on a line of 16 across the zone, at right angles to those planes. As a check, the sums were repeated with lines of half as many, and with a Fourier series that is smoother from one line to the next, each time with other random shifts. That changes the given tables of Seebeck coefficients and conductivities by 1% or less, with a coefficient's size taken as at least 86 μV/K and at most 500."]}, "run_times": {"this_property": ["r²SCAN single point, 2 runs (14 atoms): 14 s (24 k-points) and 19 s (96 k-points) on 4 vCPUs (Intel Xeon 6975P-C).", "r²SCAN single point with band energies, 2 runs (14 atoms, 24 k-points): 25 s (bands at 46 k-points) and 27 s (bands at 57 k-points) on 4 vCPUs.", "r²SCAN+SOC single point with band energies, 7 runs (14 atoms, 24 k-points): from 28 s (bands at 27 k-points) to 11 min (bands at 192 k-points) on 16 vCPUs, summing to 32 min.", "BoltzTraP2, band interpolation and Boltzmann transport, 3 runs (14 atoms, 32 bands): from 27 s (513 irreducible k-points) to 43 s (977 irreducible k-points) on 4 vCPUs (AMD EPYC), summing to 1.8 min.", "BoltzTraP2, band interpolation and search for valleys (14 atoms, 32 bands, 218 irreducible k-points): 4 s on 4 vCPUs (AMD EPYC).", "Together these used 8.7 vCPU-hours."]}}